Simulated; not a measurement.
{"material": "amorphous SiO₂/largely crystalline HfO₂ with an oxide layer of 50% Ce and 50% In", "family": "dipole layers between amorphous silica and largely crystalline hafnia", "design": {"dopant": "Ce", "codopant": "In", "share": 50}, "added_cations_1e14_per_cm2": {"Ce": 3.63, "In": 3.63}, "method": "Learned potentials made this structure. NEP89 quenched the two films, and PET-MAD relaxed them, and then, with every mass set to 25 u, melted the middle of the stack at 5000 K, held it at 3200 K for 4.5 ps, cooled it to 1400 K in 9 ps and then to 100 K, and relaxed it. r²SCAN at 500 eV (PAW, Γ point, dipole correction) then relaxed it for up to 12 steps, towards 0.12 eV/Å. Atoms tagged 0 stayed where the potentials put them, and those tagged 2 moved as one body. The undoped stacks' and crystalline oxides' values were calculated beforehand in the DFT code, with the same PAW files. A threshold shift is the vacuum step of a blank, which is the same stack with a layer of HfO₂, less this stack's.", "check_against_measurements": "This method missed its check: for six elements, differences between mean shifts were 0.32 V off, where 0.25 was allowed and predicting no change gives 0.44. That supports a large change's direction, and not its size. The other quantities are unchecked. No measured shift was compared for Ce. No measured shift was compared for In.", "limits": "There is no silicon channel, gate metal or fixed charge, and the layer was put at the interface by hand. The potentials have no explicit long-range electrostatics. PET-MAD's energies favour large dipoles more than r²SCAN's do, so it probably exaggerates differences between layers. The slab's free faces can set its gap. The melt's height is fixed by an assumed volume for each oxide, which the added thickness mostly repeats.", "note": "This is one small glass. Its step scatters from glass to glass by 0.6 to 1.2 V, depending on the layer, so only the mean of many is a prediction. A state's shares are as the DFT code divides it among the atoms, and another division would give other shares.", "zero_of_the_shifts": "The blank only adds HfO₂ to HfO₂, which should shift nothing, yet its vacuum step lies 0.26 ± 0.05 V from that of the stack with no layer, for an unknown cause. So the zero of these shifts is unsure by about that much, and those from the blank were mostly more negative than the measured ones.", "threshold_shift_of_all_cells_V": {"mean": -0.339, "standard_error": 0.061, "cells": 121, "mean_from_the_stack_with_no_layer": -0.083}, "r2SCAN": {"vacuum_step_hafnia_less_silica_eV": -1.702, "slab_gap_eV": 1.567, "highest_filled_state_shares": {"O": 0.94, "Si": 0.0, "Hf": 0.04, "Ce": 0.02, "In": 0.0}, "lowest_empty_state_shares": {"O": 0.03, "Si": 0.0, "Hf": 0.0, "Ce": 0.97, "In": 0.0}, "threshold_shift_V": -0.139, "largest_force_left_eV_per_angstrom": 0.113, "dopants": {"Ce": {"effective_coordination_number": 4.02, "oxygen_bond_angstrom": 2.163, "share_of_its_oxygens_on_Si": 0.25, "share_of_its_oxygens_on_Hf": 0.5}, "In": {"effective_coordination_number": 4.55, "oxygen_bond_angstrom": 2.116, "share_of_its_oxygens_on_Si": 0.62, "share_of_its_oxygens_on_Hf": 0.38}}, "Si_O_Si_bridges": 39, "oxygens_on_one_Si": 18, "O_O_bonds": 0}, "structure_from_the_learned_potentials": {"cell_angstrom": [10.5, 10.5, 29.0], "elements": "O Si O Si O O Si Si O Si O Si O O O O Si O O O O Si Si O O O Si O O O O O Si O O O O Si O O O O Si O O Si Si Si O O O Si O O Si O O O O O O Si Si O O O O O Si Si Si Si O Hf O O Hf O O O Hf Hf O O O Hf O Hf O Hf O O Hf O O O O Hf O O O O O Hf Hf O O Hf Hf O O Hf Hf O Hf O O Hf O O O O O O O O Hf O Hf O Hf O O O O O O Hf O O O Hf Hf Hf Ce In O O O O O Ce In O O Ce In O O O O Ce O O In O", "tags": "0011100001111100010101111001100101010111011010111111001101100000000000111122222221121211112122221211111121212222222221211112222111221212111121111111111111111111111111", "positions_angstrom": [[10.264, 2.8, 5.321], [2.263, 7.018, 6.865], [2.237, 0.723, 13.012], [10.416, 3.117, 16.038], [5.375, 5.331, 12.4], [3.798, 2.827, 8.11], [10.419, 5.594, 7.361], [8.931, 3.667, 5.83], [3.517, 6.931, 5.862], [1.89, 8.272, 15.617], [5.343, 1.685, 9.868], [4.069, 2.661, 9.708], [7.604, 8.07, 16.738], [5.425, 9.54, 10.533], [2.628, 7.058, 8.446], [5.298, 7.05, 7.686], [6.586, 6.3, 8.278], [7.043, 8.569, 12.569], [7.691, 7.498, 8.343], [9.095, 6.603, 10.579], [1.378, 5.684, 6.682], [2.481, 2.11, 12.249], [5.808, 9.521, 12.098], [9.228, 2.503, 9.834], [0.381, 0.218, 10.965], [4.754, 1.205, 6.169], [3.985, 2.627, 6.506], [7.588, 0.332, 10.011], [3.807, 6.681, 10.731], [5.816, 10.239, 8.139], [1.142, 0.468, 5.951], [1.116, 9.612, 15.073], [9.658, 3.0, 8.391], [4.446, 8.962, 12.761], [2.437, 2.69, 5.957], [2.883, 2.057, 10.659], [10.167, 6.987, 8.137], [10.363, 6.574, 11.632], [4.337, 4.141, 10.28], [0.729, 1.733, 16.022], [7.506, 3.908, 5.043], [1.872, 8.664, 10.423], [6.037, 0.237, 9.631], [3.308, 9.922, 7.261], [1.119, 3.032, 12.373], [5.055, 7.336, 6.099], [0.629, 9.591, 9.845], [9.081, 7.501, 9.214], [6.227, 5.86, 9.819], [10.074, 3.61, 14.471], [9.645, 8.919, 9.708], [4.968, 5.528, 10.808], [1.452, 8.335, 6.357], [1.031, 9.946, 8.358], [2.405, 7.154, 10.059], [6.184, 0.533, 12.596], [5.306, 8.948, 5.875], [1.22, 6.254, 10.751], [2.968, 8.981, 16.62], [5.923, 6.235, 5.233], [10.247, 4.506, 8.543], [1.723, 9.815, 6.936], [6.281, 4.722, 5.805], [6.855, 5.044, 7.294], [4.933, 3.802, 5.877], [8.547, 2.899, 7.212], [9.44, 5.187, 6.14], [0.447, 2.175, 7.806], [0.943, 2.064, 6.236], [4.836, 10.209, 6.834], [4.22, 8.827, 14.343], [0.614, 4.244, 13.328], [6.367, 2.487, 18.073], [7.798, 9.197, 18.385], [0.654, 6.356, 23.893], [0.649, 8.798, 23.955], [9.403, 2.41, 23.532], [2.399, 6.405, 21.934], [4.149, 6.355, 23.892], [2.4, 1.158, 21.95], [2.4, 7.651, 23.524], [2.229, 1.331, 19.822], [3.745, 2.814, 13.115], [9.4, 9.13, 22.141], [6.538, 2.813, 14.97], [5.902, 2.41, 23.532], [4.076, 10.457, 20.266], [5.772, 1.091, 19.688], [7.328, 7.799, 19.83], [5.792, 6.504, 19.737], [5.897, 6.409, 21.934], [6.256, 5.23, 17.991], [0.653, 4.993, 22.416], [2.4, 3.876, 22.135], [7.651, 8.798, 23.957], [0.651, 3.555, 23.951], [7.608, 0.064, 20.262], [9.4, 7.654, 23.525], [7.521, 6.056, 14.924], [0.644, 5.882, 20.017], [5.097, 7.49, 17.94], [8.73, 0.476, 17.94], [2.641, 5.163, 18.227], [9.189, 6.763, 19.881], [4.151, 10.245, 22.433], [5.48, 8.09, 15.019], [9.403, 6.406, 21.938], [0.808, 5.926, 17.696], [7.652, 10.246, 22.435], [5.902, 3.881, 22.137], [7.652, 1.113, 23.909], [2.401, 2.408, 23.533], [0.651, 10.245, 22.433], [9.404, 3.876, 22.133], [7.654, 4.992, 22.414], [0.654, 1.111, 23.909], [4.149, 8.796, 23.953], [2.412, 0.61, 16.121], [4.152, 1.11, 23.908], [8.299, 2.715, 19.839], [4.312, 5.14, 20.285], [8.933, 3.115, 16.796], [4.194, 7.761, 20.211], [5.902, 9.134, 22.145], [7.654, 3.555, 23.947], [5.901, 1.162, 21.95], [5.9, 7.652, 23.524], [4.038, 2.388, 19.353], [6.078, 6.695, 16.326], [7.861, 3.049, 12.342], [4.15, 4.992, 22.416], [2.4, 9.131, 22.142], [7.611, 5.278, 20.237], [9.402, 1.157, 21.952], [9.304, 5.56, 18.208], [7.649, 6.358, 23.887], [1.856, 5.067, 13.884], [9.529, 1.156, 19.749], [0.633, 2.36, 19.358], [0.686, 0.004, 20.365], [4.15, 3.553, 23.949], [7.904, 4.053, 18.518], [3.799, 9.007, 18.589], [2.683, 6.374, 19.916], [8.756, 1.224, 11.457], [5.168, 1.512, 14.12], [3.677, 2.22, 16.152], [0.917, 7.136, 16.145], [10.041, 5.229, 12.555], [4.715, 5.219, 15.66], [2.904, 7.835, 14.4], [7.595, 4.456, 13.661], [0.753, 9.79, 12.925], [9.259, 10.428, 13.281], [9.588, 8.354, 18.86], [4.272, 3.719, 17.583], [3.857, 4.866, 13.825], [2.119, 7.762, 18.667], [0.786, 4.284, 16.671], [7.16, 10.486, 15.3], [4.059, 10.391, 14.888], [8.041, 8.908, 14.399], [5.763, 10.125, 18.336], [10.458, 7.853, 12.611], [7.496, 1.574, 16.496], [2.574, 0.347, 18.105]]}, "structure_after_r2SCAN": {"cell_angstrom": [10.5, 10.5, 29.0], "elements": "O Si O Si O O Si Si O Si O Si O O O O Si O O O O Si Si O O O Si O O O O O Si O O O O Si O O O O Si O O Si Si Si O O O Si O O Si O O O O O O Si Si O O O O O Si Si Si Si O Hf O O Hf O O O Hf Hf O O O Hf O Hf O Hf O O Hf O O O O Hf O O O O O Hf Hf O O Hf Hf O O Hf Hf O Hf O O Hf O O O O O O O O Hf O Hf O Hf O O O O O O Hf O O O Hf Hf Hf Ce In O O O O O Ce In O O Ce In O O O O Ce O O In O", "tags": "0011100001111100010101111001100101010111011010111111001101100000000000111122222221121211112122221211111121212222222221211112222111221212111121111111111111111111111111", "positions_angstrom": [[10.264, 2.8, 5.321], [2.263, 7.018, 6.865], [2.227, 0.715, 13.016], [10.492, 3.06, 15.884], [5.415, 5.308, 12.357], [3.798, 2.827, 8.11], [10.419, 5.594, 7.361], [8.931, 3.667, 5.83], [3.517, 6.931, 5.862], [1.953, 8.206, 15.476], [5.449, 1.748, 9.834], [4.112, 2.648, 9.691], [7.68, 8.075, 16.54], [5.429, 9.572, 10.461], [2.628, 7.058, 8.446], [5.298, 7.05, 7.686], [6.586, 6.3, 8.278], [7.098, 8.518, 12.427], [7.691, 7.498, 8.343], [9.09, 6.58, 10.55], [1.378, 5.684, 6.682], [2.539, 2.06, 12.199], [5.862, 9.483, 11.999], [9.235, 2.49, 9.831], [0.394, 0.21, 10.958], [4.754, 1.205, 6.169], [3.985, 2.627, 6.506], [7.638, 0.289, 9.94], [3.811, 6.67, 10.731], [5.816, 10.239, 8.139], [1.142, 0.468, 5.951], [1.165, 9.55, 14.978], [9.658, 3.0, 8.391], [4.502, 8.922, 12.647], [2.437, 2.69, 5.957], [2.972, 1.946, 10.625], [10.167, 6.987, 8.137], [10.368, 6.542, 11.584], [4.305, 4.134, 10.282], [0.795, 1.674, 15.88], [7.506, 3.908, 5.043], [1.874, 8.651, 10.434], [6.078, 0.272, 9.598], [3.308, 9.922, 7.261], [1.206, 3.03, 12.24], [5.055, 7.336, 6.099], [0.64, 9.58, 9.838], [9.079, 7.501, 9.204], [6.228, 5.836, 9.807], [10.128, 3.52, 14.325], [9.662, 8.904, 9.721], [4.966, 5.516, 10.781], [1.452, 8.335, 6.357], [1.031, 9.946, 8.358], [2.414, 7.144, 10.052], [6.271, 0.482, 12.512], [5.306, 8.948, 5.875], [1.228, 6.233, 10.716], [3.066, 8.901, 16.446], [5.923, 6.235, 5.233], [10.247, 4.506, 8.543], [1.723, 9.815, 6.936], [6.281, 4.722, 5.805], [6.855, 5.044, 7.294], [4.933, 3.802, 5.877], [8.547, 2.899, 7.212], [9.44, 5.187, 6.14], [0.447, 2.175, 7.806], [0.943, 2.064, 6.236], [4.836, 10.209, 6.834], [4.264, 8.776, 14.219], [0.657, 4.203, 13.213], [6.453, 2.469, 17.945], [7.889, 9.176, 18.211], [0.756, 6.338, 23.697], [0.75, 8.78, 23.759], [9.505, 2.392, 23.336], [2.501, 6.388, 21.738], [4.251, 6.337, 23.695], [2.502, 1.14, 21.754], [2.501, 7.634, 23.327], [2.326, 1.291, 19.633], [3.811, 2.759, 13.048], [9.502, 9.112, 21.945], [6.597, 2.834, 14.875], [6.004, 2.392, 23.336], [4.169, 10.429, 20.08], [5.855, 1.06, 19.504], [7.428, 7.774, 19.64], [5.887, 6.485, 19.558], [5.999, 6.392, 21.738], [6.351, 5.2, 17.804], [0.755, 4.975, 22.22], [2.502, 3.858, 21.939], [7.753, 8.78, 23.76], [0.753, 3.537, 23.755], [7.712, 0.042, 20.061], [9.502, 7.636, 23.329], [7.602, 6.031, 14.801], [0.738, 5.832, 19.826], [5.207, 7.471, 17.777], [8.84, 0.436, 17.744], [2.753, 5.121, 18.034], [9.285, 6.744, 19.693], [4.252, 10.227, 22.236], [5.526, 8.032, 14.88], [9.505, 6.388, 21.742], [0.897, 5.862, 17.521], [7.754, 10.228, 22.239], [6.004, 3.863, 21.941], [7.754, 1.095, 23.713], [2.503, 2.39, 23.337], [0.752, 10.227, 22.237], [9.506, 3.858, 21.937], [7.756, 4.974, 22.218], [0.756, 1.093, 23.713], [4.251, 8.778, 23.757], [2.475, 0.559, 15.954], [4.254, 1.092, 23.712], [8.442, 2.704, 19.651], [4.421, 5.109, 20.084], [9.02, 3.087, 16.654], [4.28, 7.735, 20.032], [6.004, 9.116, 21.949], [7.756, 3.537, 23.751], [6.003, 1.144, 21.754], [6.002, 7.634, 23.327], [4.12, 2.353, 19.158], [6.164, 6.646, 16.168], [7.846, 2.991, 12.26], [4.252, 4.974, 22.22], [2.502, 9.113, 21.946], [7.707, 5.258, 20.05], [9.504, 1.139, 21.756], [9.39, 5.542, 18.025], [7.751, 6.34, 23.691], [1.878, 5.044, 13.792], [9.64, 1.132, 19.553], [0.747, 2.327, 19.147], [0.786, -0.026, 20.168], [4.252, 3.535, 23.753], [8.003, 4.037, 18.348], [3.892, 8.966, 18.409], [2.778, 6.333, 19.721], [8.75, 1.183, 11.429], [5.265, 1.465, 14.048], [3.752, 2.175, 16.003], [0.974, 7.073, 15.982], [10.056, 5.18, 12.474], [4.779, 5.184, 15.544], [2.943, 7.783, 14.235], [7.613, 4.439, 13.525], [0.782, 9.734, 12.866], [9.3, 10.396, 13.307], [9.684, 8.335, 18.674], [4.375, 3.691, 17.404], [3.871, 4.818, 13.729], [2.208, 7.708, 18.472], [0.87, 4.232, 16.493], [7.082, 10.502, 15.179], [4.11, 10.338, 14.749], [8.055, 8.909, 14.295], [5.858, 10.109, 18.153], [10.45, 7.812, 12.573], [7.577, 1.557, 16.36], [2.668, 0.285, 17.926]]}, "run_times": ["melt and quench of 2 cells with the learned potential PET-MAD, 64 runs (166 atoms): 2,064 to 6,425 s each on 4 vCPUs (AMD EPYC, Intel Xeon).", "r²SCAN relaxation, 127 runs (166 atoms): 439 to 4,465 s each on 16 vCPUs (AMD EPYC, Intel Xeon).", "HSE06 single point, 4 runs (166 atoms): 802 to 1,595 s each on 16 vCPUs (AMD EPYC, Intel Xeon).", "r²SCAN relaxation, with no result as it passed its time limit: 21,604 s on 16 vCPUs (AMD EPYC)."]}